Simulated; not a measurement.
{"formula": "Ba6Au3Sn", "space_group": "P2_1/m", "property": "Bader charges", "method": {"name": "r²SCAN, with Bader's analysis of the density", "program": "our DFT code", "known_error": "In our tests on over 100 crystals, our DFT code's and VASP's mean charges of an element differed by 0.01 e in the median, and by about 0.3 e at most, in perchlorates, where our DFT code's match a calculation with all the electrons."}, "notes": ["Sites are numbered by element in the order of the structure's list, and are given only where an element's atoms differ by 0.05 e or more.", "A Bader charge is not an oxidation state: in a salt it's usually smaller, and in an alloy it also counts how the atoms share the space.", "Our own script averages the atoms' charges, and gives any maximum of the density on a bond between two like atoms of a non-metal or metalloid to those atoms.", "Electrons between the atoms, as in an electride, count as an atom's unless the density has a maximum there.", "The values leave out spin–orbit coupling."], "structure": {"cell": {"a": 13.335, "b": 4.95, "c": 13.772, "beta": 109.49}, "sites": [["Ba", "2e", 0.0271, 0.25, 0.3901], ["Ba", "2e", 0.1052, 0.25, 0.9423], ["Ba", "2e", 0.385, 0.25, 0.5415], ["Ba", "2e", 0.5781, 0.25, 0.9001], ["Ba", "2e", 0.6951, 0.25, 0.242], ["Ba", "2e", 0.7644, 0.25, 0.7277], ["Au", "2e", 0.06, 0.25, 0.1657], ["Au", "2e", 0.3435, 0.25, 0.9233], ["Au", "2e", 0.8161, 0.25, 0.497], ["Sn", "2e", 0.446, 0.25, 0.2973]], "relaxed_in": "r²SCAN", "starting_structure": "a calculated one from the Alexandria database"}, "values": {"mean_charges_e": {"Ba": 1.11, "Au": -1.56, "Sn": -2.0}, "charges_of_unlike_sites_e": {"Ba1": 1.05, "Ba2": 1.11, "Ba3": 1.14, "Ba4": 1.13, "Ba5": 1.1, "Ba6": 1.15, "Au1": -1.55, "Au2": -1.49, "Au3": -1.65}, "mean_basin_volumes_Å3": {"Ba": 36.0, "Au": 50.7, "Sn": 60.4}}, "ground_state": {"method": "r²SCAN", "program": "our DFT code", "energy_above_hull_meV_per_atom": 65, "magnetic_order": "none"}, "run_times": {"this_property": ["Our DFT code, r²SCAN single point with Bader charges (20 atoms, 120 k-points): 62 s on 16 vCPUs (Intel Xeon)."]}}